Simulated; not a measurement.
{"formula": "La3Ni2Ga4", "space_group": "C2/m", "property": "electric field gradients and quadrupole couplings", "method": {"name": "r²SCAN", "program": "our DFT code", "known_error": "In our tests on 74 crystals, 83 quadrupole couplings of various elements lay typically 10% from the measured ones, and within 25% four times in five, though small ones can be far off."}, "notes": ["The gradients are for atoms at rest. Vzz is the tensor's principal value of largest size. A coupling is the size of eQVzz/h, for the isotope's tabulated quadrupole moment Q (Stone, IAEA, INDC(NDS)-0833, 2021). A site's number counts its element's sites in the structure's order.", "The gradient at Ni is less sure than the known error says. In our repeats of gradients over 0.3 × 10²¹ V/m² that passed our other checks, our DFT code's and VASP's sizes differed by over a quarter at 17 of 48 sites of Ni and 12 of 44 of Ir, against 4% of all others."], "caution": "Some of these results are doubtful; see the notes after them.", "values": {"sites": {"La1": {"Vzz_1e21_V_per_m2": -7.77, "asymmetry": 0.94, "isotope": "139La", "quadrupole_coupling_size_MHz": 38.7, "highest_NQR_line_MHz": 7.51}, "La2": {"Vzz_1e21_V_per_m2": 11.1, "asymmetry": 0.02, "isotope": "139La", "quadrupole_coupling_size_MHz": 55.3, "highest_NQR_line_MHz": 11.9}, "Ni": {"Vzz_1e21_V_per_m2": -2.09, "asymmetry": 0.86, "isotope": "61Ni", "quadrupole_coupling_size_MHz": 8.19, "highest_NQR_line_MHz": 4.57}, "Ga1": {"Vzz_1e21_V_per_m2": 7.58, "asymmetry": 0.8, "Vzz_axis": "at 68° to its shortest bond (to Ni)", "isotope": "69Ga", "quadrupole_coupling_size_MHz": 31.3, "highest_NQR_line_MHz": 17.3}, "Ga2": {"Vzz_1e21_V_per_m2": -4.85, "asymmetry": 0.65, "Vzz_axis": "at 45° to its shortest bond (to Ni)", "isotope": "69Ga", "quadrupole_coupling_size_MHz": 20.0, "highest_NQR_line_MHz": 10.7}}}, "structure": {"cell": {"a": 11.256, "b": 4.343, "c": 8.345, "beta": 106.06}, "sites": [["La", "2a", 0, 0, 0], ["La", "4i", 0.3908, 0, 0.3119], ["Ni", "4i", 0.3055, 0, 0.6386], ["Ga", "4i", 0.1204, 0, 0.4057], ["Ga", "4i", 0.2784, 0, 0.9194]], "relaxed_in": "r²SCAN", "starting_structure": "a calculated one from the Alexandria database"}, "ground_state": {"method": "r²SCAN", "program": "our DFT code", "energy_above_hull_meV_per_atom": 86, "magnetic_order": "none"}, "notes_on_the_results": {"notes": ["By Löwdin's projections, Ga1's p orbital along the axis of Vzz holds 0.70 electrons, and the two across it 0.83 each on average; Ga2's p orbital along the axis of Vzz holds 0.84 electrons, and the two across it 0.74 each on average. These counts move charge from anions to cations, so they compare only between sites with like neighbours, and to about 0.03 electron. In our tests an imbalance of under 0.2 electron followed the gradient poorly.", "At La1, La2 and Ni, a coarser mesh of k-points may change the gradient by up to a quarter, or by 0.04 × 10²¹ V/m² where it is small.", "Where the asymmetry is near 1, Vzz's sign and axis say little.", "The remaining notes are on the crystal's structure and ground state.", "Started from a learned potential's guess instead, DFT relaxes the crystal into another form, with space group C2/m and 21.70 Å³ per atom, which is 7 meV per atom lower.", "Another structure of this formula, one from Alexandria in space group C2/m too but with its atoms arranged differently, lies 21 meV per atom below the crystal."]}, "run_times": {"this_property": ["Our DFT code, r²SCAN single point with electric field gradients, 2 runs (9 atoms): 51 s (960 k-points) and 81 s (2,160 k-points) on 16 vCPUs (Intel Xeon).", "Our DFT code, r²SCAN single point (9 atoms, 480 k-points): 39 s on 16 vCPUs (Intel Xeon).", "Together these used 46 vCPU-minutes."]}}